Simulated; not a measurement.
{"formula": "LiTl3Pa2Se6", "space_group": "C2/m", "property": "Bader charges", "method": {"name": "r²SCAN+rVV10, with Bader's analysis of the density", "program": "our DFT code", "known_error": "In our tests on over 100 crystals, our DFT code's and VASP's mean charges of an element differed by 0.01 e in the median, and by about 0.3 e at most, in perchlorates, where our DFT code's match a calculation with all the electrons."}, "notes": ["A Bader charge is not an oxidation state: in a salt it's usually smaller, and in an alloy it also counts how the atoms share the space.", "Our own script averages the atoms' charges, and gives any maximum of the density on a bond between two like atoms of a non-metal or metalloid to those atoms.", "The values leave out spin–orbit coupling.", "The remaining notes are on the crystal's structure and ground state.", "Few compounds of Pa have been made, so a missing competing phase is likelier than usual.", "A partly filled 5f shell has several states in r²SCAN, and a calculation can end in one that is up to 0.1 eV per atom above the lowest, with another gap and another ranking of the magnetic orders.", "r²SCAN puts the filled 5f levels of protactinium too high and the empty ones too low, so the real gap may be much wider than r²SCAN's.", "The ground state's band edges weren't searched for again with spin–orbit coupling, so its gap with that may be too wide. The ground state's two gaps alone don't show whether spin–orbit coupling has inverted the bands.", "With spin–orbit coupling a gap in r²SCAN+rVV10 is usually too narrow, unless the bands are inverted, so it needn't be nearer the real one than the gap without.", "r²SCAN+rVV10 can choose the wrong magnetic order, or give one to a crystal that really has none."], "caution": "The crystal's structure or ground state is in some doubt; see the notes after the results.", "values": {"mean_charges_e": {"Li": 0.91, "Tl": 0.56, "Pa": 2.07, "Se": -1.12}, "mean_basin_volumes_Å3": {"Li": 4.3, "Tl": 30.8, "Pa": 21.7, "Se": 34.4}}, "structure": {"cell": {"a": 19.593, "b": 4.215, "c": 8.996, "beta": 111.03}, "sites": [["Li", "2a", 0, 0, 0], ["Tl", "2c", 0, 0, 0.5], ["Tl", "4i", 0.3442, 0, 0.1734], ["Pa", "4i", 0.34, 0, 0.685], ["Se", "4i", 0.1622, 0, 0.1024], ["Se", "4i", 0.1776, 0, 0.5513], ["Se", "4i", 0.4874, 0, 0.7721]], "relaxed_in": "r²SCAN+rVV10", "starting_structure": "a calculated one from the Alexandria database"}, "ground_state": {"method": "r²SCAN+rVV10", "program": "our DFT code", "energy_above_hull_meV_per_atom": 42, "magnetic_order": "antiferromagnetic"}, "notes_on_the_results": {"notes": ["The remaining notes are on the crystal's structure and ground state.", "The ground state's moments on protactinium are the spins alone, without the orbital moments that spin–orbit coupling brings. The real moments on protactinium, and their order, may be quite different, or they may vanish.", "Against the structure on which the magnetic orders were first compared, the lowest one's relaxation strains the crystal by up to 2.8% and shifts atoms by up to 0.05 Å."]}, "run_times": {"this_property": ["Our DFT code, r²SCAN+rVV10 single point with Bader charges (24 atoms, 144 k-points, spin-polarised): 41 min on 32 vCPUs (Intel Xeon)."]}}